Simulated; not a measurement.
{"formula": "Ti2NiOsSb2", "space_group": "I-42d", "property": "band gap", "method": {"name": "HSE06, without phonons or spin–orbit coupling, but for the values that name the coupling", "program": "dft", "known_error": "In our tests on eight compounds of Cr, Fe, Co or Ni without moments, HSE06's gap was always wider than the measured one, by 0.5 to 2.3 eV, about as much as it lay above plain r²SCAN's."}, "notes": ["In our tests on eight semiconductors of Ru or Ir, HSE06's gaps were 0.3 eV wider than measured on average, and r²SCAN's were the nearer in six.", "HSE06's band edges were sought on its k-mesh, at points where the ground state's bands lie at or near their edges, and where its own levels pointed to a narrower gap. So a place that symmetry doesn't fix is usually taken from those bands, and is only rough.", "The change that spin–orbit coupling makes to the gap is from HSE06 made self-consistent with it.", "Coordinates of k are in the reciprocal axes of the conventional cell."], "values": {"band_gap_eV": 0.84, "gap_type": "indirect", "valence_top_at": "Γ", "conduction_bottom_at": "near k = (0, 0, 0.67)", "least_direct_gap_eV": 1.0, "least_direct_gap_at": "Γ", "band_gap_with_spin_orbit_eV": 0.79, "least_direct_gap_with_spin_orbit_eV": 0.94}, "structure": {"cell": {"a": 6.041, "c": 12.05}, "sites": [["Ti", "8d", 0.2536, 0.25, 0.125], ["Ni", "4a", 0, 0, 0], ["Os", "4b", 0, 0, 0.5], ["Sb", "8d", 0.7634, 0.25, 0.125]], "relaxed_in": "r²SCAN", "starting_structure": "a calculated one from the Open Quantum Materials Database"}, "ground_state": {"method": "r²SCAN", "program": "dft", "energy_above_hull_meV_per_atom": 0, "band_gap_eV": 0.51, "band_gap_with_spin_orbit_eV": 0.46, "magnetic_order": "none"}, "run_times": {"this_property": ["HSE06 single point with band energies, 2 runs (12 atoms): 7 s (16 k-points, bands at 1 k-point) and 24 s (75 k-points, bands at 4 k-points) on 16 vCPUs (AMD EPYC).", "HSE06+SOC single point with band energies (12 atoms, 16 k-points, bands at 1 k-point): 2.4 min on 16 vCPUs (Intel Xeon).", "Together these used 46 vCPU-minutes."]}}